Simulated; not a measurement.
{"formula": "Pt3Ag", "space_group": "Cmmm", "property": "relaxed structure and formation energy", "method": {"name": "r²SCAN", "program": "our DFT code", "known_error": "On alloys and other crystals with few anions or none in our tests, it missed measured formation enthalpies by 0.05 eV per atom and volumes by 1.5% on average. Its competing phases and elements may have used any of our builds. Put on one zero, their energies agreed within 0.13 meV per atom in nine of ten, but about one magnetic run in fifty ended in another state."}, "notes": ["A learned potential took the relaxation's first steps, and DFT finished it. No distortion of lower symmetry was looked for, except any that an order of spins or orbitals brings, so the crystal may be unstable against one.", "The values with spin–orbit coupling rest on a further run, with no atom moved. All the others leave it out. In our tests on six compounds, our DFT code and VASP differed by 0.01 eV per atom on average in the coupling's effect on the formation energy.", "The hull is built from a list of measured and predicted phases of these elements, in the same method. Most of those were relaxed by a learned potential and then loosely by DFT, which in a few left the potential's cell as it was.", "In our tests the cohesive energies of 22 transition metals missed by 0.4 eV per atom on average, and a compound carries its elements' errors in proportion.", "The states at the Fermi level are averaged over about 0.1 eV.", "A label such as Pt1 counts that element's sites, in the structure's order.", "The formation energy is relative to fcc Pt and fcc Ag."], "structure": {"cell": {"a": 5.592, "b": 8.068, "c": 2.766}, "sites": [["Pt", "2a", 0, 0, 0], ["Pt", "4f", 0.25, 0.25, 0.5], ["Ag", "2b", 0.5, 0, 0]], "relaxed_in": "r²SCAN", "before_relaxation": {"source": "a calculated one from the Alexandria database", "space_group": "Cmmm", "cell": {"a": 5.644, "b": 8.161, "c": 2.779}, "sites": [["Pt", "2a", 0, 0, 0], ["Pt", "4f", 0.25, 0.25, 0.5], ["Ag", "2b", 0.5, 0, 0]]}}, "values": {"formation_energy_eV_per_atom": -0.035, "energy_above_hull_meV_per_atom": 6, "cohesive_energy_eV_per_atom": 5.01, "band_gap_eV": 0.0, "states_at_fermi_level_per_eV_per_atom": 0.8, "unenhanced_sommerfeld_coefficient_mJ_per_K2_per_mol_of_atoms": 1.89, "density_g_per_cm3": 18.44, "volume_Å3_per_atom": 15.6, "magnetic_order": "none", "formation_energy_with_spin_orbit_eV_per_atom": -0.022, "band_gap_with_spin_orbit_eV": 0.0, "states_at_fermi_level_with_spin_orbit_per_eV_per_atom": 0.81, "dimensions_of_bonding": 3, "is_polar": false, "nearest_neighbours_Å": {"Ag–Ag": 2.77, "Pt–Pt": 2.77}, "neighbours": {"Pt1": "10 Pt (2 at 2.77 and 8 at 2.82 Å) and 2 Ag at 2.80 Å [cuboctahedron]", "Pt2": "8 Pt (2 at 2.77, 2 at 2.80 and 4 at 2.82 Å) and 4 Ag at 2.82 Å [cuboctahedron]", "Ag": "2 Ag at 2.77 Å and 10 Pt (2 at 2.80 and 8 at 2.82 Å) [cuboctahedron]"}, "lowest_mixture_of_other_formulas": [{"formula": "PtAg", "space_group": "R-3m", "share_of_atoms": 0.5, "formation_energy_eV_per_atom": -0.082, "structure_is_from": "the Materials Project"}, {"formula": "Pt", "share_of_atoms": 0.5}], "energy_above_that_mixture_meV_per_atom": 6}, "measured": ["Measured on AgPt3 (Pm-3m): volume 14.83 Å³/atom (diffraction)."], "notes_on_the_results": {"notes": ["Another structure of this formula, one from Alexandria in space group R-3m, lies 22 meV per atom above the crystal.", "No lower state came from starting with parallel or opposed spins."]}, "run_times": {"relaxation_and_ground_state": ["The learned potential PET-MAD, first guess at the structure, which DFT may not use (4 atoms): 12 s on 4 vCPUs (AMD EPYC).", "Our DFT code, r²SCAN single point, 10 runs: from 9 s (4 atoms, 600 k-points, light settings) to 44 s (8 atoms, 300 k-points, spin-polarised, light settings) on 4 vCPUs (Intel Xeon), summing to 3.2 min.", "Our DFT code, r²SCAN single point (8 atoms, 300 k-points, spin-polarised, light settings): 6 s on 16 vCPUs (AMD EPYC).", "Our DFT code, r²SCAN relaxation (4 atoms, 600 k-points, 6 steps): 19 s on 4 vCPUs (Intel Xeon).", "Our DFT code, r²SCAN relaxation (4 atoms, 3,264 k-points, 6 steps): 18 s on 16 vCPUs (Intel Xeon).", "Our DFT code, r²SCAN single point with band energies (4 atoms, 686 k-points, bands at 501 k-points): 27 s on 4 vCPUs (Intel Xeon).", "Our DFT code, r²SCAN single point with density of states (4 atoms, 2,662 k-points): 43 s on 4 vCPUs (Intel Xeon).", "Our DFT code, r²SCAN+SOC single point with density of states (4 atoms, 2,662 k-points): 40 s on 16 vCPUs (Intel Xeon).", "Together these used 36 vCPU-minutes."]}}